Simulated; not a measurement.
{"series": "Al(Me-amd)I2* → AlI2* + Me-amd* (Me-amd is N,N'-dimethylacetamidinate, C4H9N2), on the clean faces of conductors", "what_changes": "the face", "about": "These values are gathered from the members' own records, and the series may have further members that aren't given here. A pair of members is compared in the methods that have both. The methods disagree on it if two put it in opposite orders, each by more than any stated margin, and it's otherwise too close to tell if one is within that margin. Signs are counted likewise. A percentage is null where the mean size is within the margin. Agreement between methods doesn't show that they're right.", "quantities": [{"quantity": "the reaction's energy, in eV"}, {"quantity": "the barrier, as the rise from the reactants to the highest of them, the top and the products, in eV", "methods_and_checks": ["Plane-wave PAW DFT. rev-vdW-DF2 made the structures and vibrations, from starts that learned potentials proposed, and r²SCAN+rVV10, optB88-vdW and RPBE are single points on those structures. optB88-vdW is close kin to rev-vdW-DF2, so their agreement shows little, and RPBE has no dispersion, so it binds large fragments too weakly. A star marks what is adsorbed. Each fragment is alone in its cell on a clean face, where a film that grows is crowded and rough. Energies are electronic, with no zero-point energy unless they say so. Against 15 barriers of small molecules on Ru, Rh, Ir and NiAl, derived from measurements (three are those of functionals that match molecular beams, one of them RPBE), the mean absolute error was 0.41 eV (46% of the mean size) in rev-vdW-DF2, 0.50 (55%) in r²SCAN+rVV10, 0.35 (39%) in optB88-vdW and 0.16 (18%) in RPBE. On average rev-vdW-DF2 put the 7 from the gas 0.56 eV (77%) too low, the 5 splittings on the surface 0.29 eV (31%) too low and the 3 recombinations 0.28 eV (22%) too high. In rev-vdW-DF2, 29 differences between them of over 0.2 eV (0.87 on average) were 58% off, and 86% had the right sign. So rev-vdW-DF2 missed our pass mark (0.2 eV and 25%, with differences under 50% off and 85% right in sign). RPBE met it. Trends between faces are barely tested. No measured case had a halogen, a precursor or a large ligand, or was on Mo or a silicide. In all 26 whole reactions that were checked against tabulated enthalpies (of metal halides, carbonyls and RuO₄), all four methods put the way from the gaseous precursor to the film too far uphill, by a mean 1.6 to 1.9 eV a molecule (47% to 57% of the mean size). Their spread doesn't show this error, and how it's shared among the steps is unknown."], "members": [{"member": "Al₃Sc(111)", "r²SCAN+rVV10": 0.9, "optB88-vdW": 0.89, "RPBE": 1.14}, {"member": "CoAl(110)", "note": "AlI2* is 0.52 eV higher in rev-vdW-DF2 in the lowest pose found with no bond past the usual limit.", "rev-vdW-DF2": 0.85, "r²SCAN+rVV10": 0.84, "optB88-vdW": 0.8, "RPBE": 1.3}, {"member": "IrAl(110)", "rev-vdW-DF2": 0.28, "r²SCAN+rVV10": 0.35, "optB88-vdW": 0.38, "RPBE": 0.19}, {"member": "NiAl(100)", "note": "On the lowest proposed path DFT couldn't converge this step's saddle, so the barrier is only an estimate, which may be too high or too low. Further bonds part past its top. Al(Me-amd)I2* is 0.58 eV higher in rev-vdW-DF2 in the lowest pose found with no bond past the usual limit. The top moves an atom of the slab by 1.1 Å, so it doesn't simply lie on the face as that was cut.", "r²SCAN+rVV10": 1.15, "optB88-vdW": 1.02, "RPBE": 1.03}, {"member": "NiAl(110)", "rev-vdW-DF2": 0.38, "r²SCAN+rVV10": 0.36, "optB88-vdW": 0.39, "RPBE": 0.44}, {"member": "Ni₂Al₃(10-11)", "note": "On the lowest proposed path DFT couldn't converge this step's saddle, so the barrier is only an estimate, which may be too high or too low. ", "rev-vdW-DF2": 1.24, "r²SCAN+rVV10": 1.53, "optB88-vdW": 1.2, "RPBE": 1.24}, {"member": "η₂-CuAl(001)", "rev-vdW-DF2": 0.6, "r²SCAN+rVV10": 0.54, "optB88-vdW": 0.64, "RPBE": 0.22}, {"member": "θ-CuAl₂(001)", "note": "On the lowest proposed path DFT couldn't converge this step's saddle, so the barrier is only an estimate, which may be too high or too low.", "rev-vdW-DF2": 0.42, "r²SCAN+rVV10": 0.72, "optB88-vdW": 0.31, "RPBE": 0.0}, {"member": "θ-CuAl₂(101)", "note": "The minimum just after the top lies 0.28 eV below the products apart, so the way back from there is that much higher.", "rev-vdW-DF2": 0.38, "r²SCAN+rVV10": 0.46, "optB88-vdW": 0.4, "RPBE": 0.34}]}]}